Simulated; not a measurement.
{"formula": "Tl2Y2ZrSe6", "space_group": "C2/m", "property": "effective masses", "method": {"name": "r²SCAN+rVV10 without spin–orbit coupling or phonons, as the bare bands' conductivity masses, averaged over each edge's carriers at 300 K", "program": "The DFT code and BoltzTraP2 26.3.1", "known_error": "In our tests against HSE06 with spin–orbit coupling, r²SCAN's mean masses were 8% off for the electrons of 12 semiconductors and 13% off for the holes of nine, which were mostly too light."}, "notes": ["A carrier's mass is the harmonic mean over directions.", "The distance to the next band is the least at one k-point, among the states within 0.1 eV of the edge.", "Spin–orbit coupling on its heavy atoms can change the masses markedly.", "Coordinates of k are in the reciprocal axes of the conventional cell.", "The remaining notes are on the crystal's structure and ground state.", "Without spin–orbit coupling, a narrow gap in r²SCAN+rVV10 of a compound of Sb, Te, Hg or Tl can be too wide as well as too narrow."], "values": {"electron_mass_mₑ": 0.81, "electron_masses_by_direction_mₑ": {"along b": 0.39, "at 19° from the normal to the bc plane": 1.3, "at 19° from c": 2.9}, "electron_density_of_states_mass_mₑ": 1.3, "effective_density_of_conduction_states_at_300_K_per_cm3": 3.5e+19, "conduction_bottom_at": "zone-boundary point k = (0, 1, 0)", "distance_to_the_next_conduction_band_eV": 0.18, "hole_mass_mₑ": 0.42, "hole_masses_by_direction_mₑ": {"normal to the ab plane": 0.22, "along b": 0.64, "along a": 0.95}, "hole_density_of_states_mass_mₑ": 0.49, "effective_density_of_valence_states_at_300_K_per_cm3": 8.7e+18, "valence_top_at": "zone-boundary point k = (0, 0, 0.5)", "distance_to_the_next_valence_band_eV": 0.56}, "structure": {"cell": {"a": 6.987, "b": 12.072, "c": 8.06, "beta": 107.29}, "sites": [["Tl", "4g", 0, 0.1699, 0], ["Y", "4h", 0, 0.3326, 0.5], ["Zr", "2c", 0, 0, 0.5], ["Se", "4i", 0.2482, 0, 0.2957], ["Se", "8j", 0.2299, 0.1581, 0.7036]], "relaxed_in": "r²SCAN+rVV10", "starting_structure": "a calculated one from the Alexandria database"}, "ground_state": {"method": "r²SCAN+rVV10", "program": "dft", "energy_above_hull_meV_per_atom": 18, "magnetic_order": "none"}, "run_times": {"this_property": ["r²SCAN+rVV10 single point with band energies, 6 runs (11 atoms, 30 k-points): from 11 s (bands at 55 k-points) to 50 s (bands at 320 k-points) on 16 vCPUs, summing to 2.5 min.", "BoltzTraP2, band interpolation and Boltzmann transport (11 atoms, 4 bands, 649 irreducible k-points): 30 s on 4 vCPUs (AMD EPYC).", "Together these used 43 vCPU-minutes."]}}